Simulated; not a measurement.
{"formula": "BaSr5Ca6", "space_group": "Immm", "property": "electric field gradients and quadrupole couplings", "method": {"name": "r²SCAN", "program": "dft", "known_error": "In our tests on 74 crystals, none a known magnet or with a U, 83 quadrupole couplings lay typically 10% from the measured ones, but small ones can be far off, and in four salts with nearly degenerate d orbitals Fe's Mössbauer splittings were mostly 1.6 to 3 times too large."}, "notes": ["The gradients are for atoms at rest. Vzz is the tensor's principal value of largest size. A coupling is the size of eQVzz/h, for the isotope's tabulated quadrupole moment Q (Stone, IAEA, INDC(NDS)-0833, 2021). A site's number counts its element's sites in the structure's order.", "The gradients are those of the magnetic state, whose order, uneven filling of the orbitals or slight distortion can give a site a gradient or an asymmetry that the structure's symmetry forbids. Where it makes a site's atoms differ, the largest is given. An NQR line leaves out the hyperfine field of that order, which would split it."], "caution": "The crystal's structure or ground state is in some doubt; see the notes after the results.", "structure": {"cell": {"a": 5.877, "b": 11.647, "c": 17.67}, "sites": [["Ba", "2a", 0, 0, 0], ["Sr", "2d", 0.5, 0, 0.5], ["Sr", "4i", 0, 0, 0.3326], ["Sr", "4j", 0.5, 0, 0.1677], ["Ca", "4h", 0, 0.2453, 0.5], ["Ca", "8l", 0, 0.2524, 0.1678]], "relaxed_in": "r²SCAN", "starting_structure": "a calculated one from the Alexandria database"}, "values": {"sites": {"Ba": {"Vzz_1e21_V_per_m2": -1.83, "asymmetry": 0.54, "Vzz_axis": "along b", "isotope": "137Ba", "quadrupole_coupling_size_MHz": 10.4, "highest_NQR_line_MHz": 5.47}, "Sr1": {"Vzz_1e21_V_per_m2": -0.88, "asymmetry": 0.06, "isotope": "87Sr", "quadrupole_coupling_size_MHz": 6.47, "highest_NQR_line_MHz": 1.08}, "Sr2": {"Vzz_1e21_V_per_m2": -0.33, "asymmetry": 0.61, "isotope": "87Sr", "quadrupole_coupling_size_MHz": 2.4, "highest_NQR_line_MHz": 0.388}, "Sr3": {"Vzz_1e21_V_per_m2": -1.49, "asymmetry": 0.06, "isotope": "87Sr", "quadrupole_coupling_size_MHz": 11.0, "highest_NQR_line_MHz": 1.83}, "Ca1": {"Vzz_1e21_V_per_m2": -0.32, "asymmetry": 0.52, "isotope": "43Ca", "quadrupole_coupling_size_MHz": 0.32, "highest_NQR_line_MHz": 0.067}, "Ca2": {"Vzz_1e21_V_per_m2": 0.34, "asymmetry": 0.16, "isotope": "43Ca", "quadrupole_coupling_size_MHz": 0.331, "highest_NQR_line_MHz": 0.071}}}, "ground_state": {"method": "r²SCAN", "program": "dft", "energy_above_hull_meV_per_atom": 33, "magnetic_order": "ferromagnetic", "kind_of_order_is_decided_in_this_method": false}, "notes_on_the_results": {"notes": ["At Sr1, Sr2, Sr3, Ca1 and Ca2, a coarser mesh of k-points may change the gradient by up to a quarter, or by 0.04 × 10²¹ V/m² where it is small.", "The remaining notes are on the crystal's structure and ground state.", "The magnetic order is undecided, since the lowest states are too close to rank with confidence. DFT often gives a metal weak moments that the real one lacks, so this one's may not be real."]}, "run_times": {"this_property": ["r²SCAN single point with electric field gradients, 2 runs (12 atoms, spin-polarised): 50 s (144 k-points) and 89 s (324 k-points) on 16 vCPUs (AMD EPYC)."]}}